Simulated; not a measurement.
{"conductor": "Cu (fcc)", "boundary": "Σ11 (332)[1-10] symmetric tilt boundary", "disorientation_deg": 50.5, "guest": "Si", "series": ["The resistance that guests add to the Σ11 (332)[1-10] symmetric tilt boundary of Cu (fcc)", "The resistance that Si adds to conductors' grain boundaries"], "method": "Landauer transmission at zero bias between two semi-infinite perfect crystals, from plane-wave PAW DFT in our DFT code, in r²SCAN, PBEsol and LAK (the meta-GGA of Lebeda, Aschebrock and Kümmel), all on one structure. The junction's potential comes from a slab of 142 atoms, with about 15 Å or more of each crystal, k-points that span 38 Å or more, a Gaussian smearing of 0.1 eV and no search for lower electronic states. Each crystal's potential comes from a bulk run of its own. The plane waves fade out smoothly around 450 eV in r²SCAN, 360 eV in PBEsol and 570 eV in LAK. The conductance per area, G, is averaged over the electrons' energies at 300 K, with the atoms at rest, and is summed over 1,193 inequivalent k-points in r²SCAN, which the program refined. With G₁ and G₂ the perfect crystals' ballistic conductances, the specific resistance is 1/G − (1/G₁ + 1/G₂)/2, a formula that takes the arriving electrons' directions to be randomised. 1 fΩ m² is 10⁻¹⁵ Ω m². Those sizes and methods are of the cell with 3.34 guests per nm². The clean boundary has the same cutoffs, in its own repeat.", "structure_found_by": "The clean boundary is flat, ordered and at 0 K. 1,352 trials on interatomic potentials, ranked by the learned potential PET-MAD, proposed its forms. r²SCAN relaxed the best in a periodic bicrystal, whose boundaries are about 12 Å apart, and this is the lowest that ended soundly, or the simplest that ties with it. It was then set between two perfect crystals at r²SCAN's lattice, which were held at the offset of that bicrystal's grains, and r²SCAN relaxed the 25 Å between them again, in a slab with about 7 Å or more of each. At 0.83 guests per nm², a learned potential proposed the guest's sites, r²SCAN relaxed 8 of them, and the lowest sound one was taken. Each denser cell starts from that site in a smaller repeat, with no new search, so it needn't be the lowest form at its coverage, and whether it would form wasn't calculated. Every cell was relaxed as a bicrystal with guests at one of its two boundaries, whose grains could part and slide, and then between perfect crystals as the clean one was. The guests are an ordered array, and not a random one. The dilute guest had no moment over 0.1 μB, so no cell has spin.", "tests": "On 15 ordered grain boundaries in 11 conductors, 25 Å of each crystal in the slab changed the resistance by at most 0.5%. Relaxing a region about 10 Å thicker around each of those boundaries changed its resistance by at most 2%. As a second code, SIESTA with TBtrans repeated 200 of our smaller ordered boundaries in PBEsol, on the same structures and by the same formula. Of those, 95 had a guest, and 183 were drawn at random. It gave no result on 2 more. Our DFT code's whole resistance differed from SIESTA's by a median 1.3%, and by at most 20%. In seven null tests, in which the guest was the host's own atom in a shaken supercell, the resistance came within 1.5% of the clean boundary's, and our margin for a real change is twice that. Without the refined run, what the guests add in the main method moved by a median 0.2% of the clean boundary's resistance, and by at most 3%, in 51 cells of 19 cases. A null test at copper's coherent twin was then 3.6% off, so without that run the margin is 7% at a boundary that reflects under a tenth.", "lab_check": "We found no usable measurement of what a known amount of an impurity adds to a boundary's resistance. On elemental metals' clean boundaries this method missed its lab check, as in earlier studies, since real polycrystals resisted up to several times as much.", "the_dilute_site": {"about": "In r²SCAN, PBEsol and RPBE, on r²SCAN's structures, scaled to each method's lattice, at a fixed length and at 0 K. A negative energy favours the boundary over the guest's lowest site in the bulk. In 20 tests, twice the area moved such an energy by about 0.04 eV on average (3 to 6% of the mean size), and by 0.2 eV at most. The lab check above isn't of these energies.", "sort": "in place of Cu", "distance_from_the_boundary's_plane_A": 0.59, "segregation_energy_eV": {"r²SCAN": -0.21, "PBEsol": -0.21, "RPBE": -0.21}}, "by_coverage": [{"guests_per_nm2": 0.83, "guests'_spacing_along_their_rows_and_between_those_A": [10.1, 11.9], "doubts": ["Some of these results are doubtful; see the notes after them."], "results": {"r²SCAN": {"specific_resistance_fOhm_m2": 0.202, "conductance_per_fOhm_m2": 0.914, "perfect_crystal's_ballistic_conductance_per_fOhm_m2": 1.12, "percent_of_channels_reflected": 18.5, "program's_estimate_of_the_k_sum's_error_in_the_conductance_percent": 0.5}, "PBEsol": {"specific_resistance_fOhm_m2": 0.199, "conductance_per_fOhm_m2": 0.9174, "perfect_crystal's_ballistic_conductance_per_fOhm_m2": 1.12, "percent_of_channels_reflected": 18.2, "program's_estimate_of_the_k_sum's_error_in_the_conductance_percent": 0.5}, "LAK": {"specific_resistance_fOhm_m2": 0.21, "conductance_per_fOhm_m2": 0.907, "perfect_crystal's_ballistic_conductance_per_fOhm_m2": 1.12, "percent_of_channels_reflected": 19.0, "program's_estimate_of_the_k_sum's_error_in_the_conductance_percent": 0.4}}, "clean_boundary's_specific_resistance_fOhm_m2": {"r²SCAN": 0.183, "PBEsol": 0.182, "LAK": 0.187}, "added_resistance_fOhm_m2": {"r²SCAN": 0.02, "PBEsol": 0.017, "LAK": 0.023}, "added_as_percent_of_the_clean": {"r²SCAN": 11, "PBEsol": 9, "LAK": 12}, "agreement": "All 3 methods with a value have it raise the resistance, by 9% to 12%.", "in_r²SCAN": {"guest's_neighbours_within_1.25_times_its_shortest_bonds_A": {"Cu": [2.33, 2.35, 2.42, 2.42, 2.42, 2.42, 2.45, 2.45, 2.53, 2.53]}, "widening_over_the_clean_boundary_A": -0.01, "grains'_slide_from_the_start_A": 0.0, "largest_change_in_a_distance_under_3.5_A_from_the_start_A": 0.01, "guest's_Bader_charge_e": 0.18}, "notes_on_the_results": {"doubts": ["In r²SCAN and PBEsol and LAK this cell or the clean one lacks the second, refined self-consistent run, so their difference is less sure."]}}, {"guests_per_nm2": 3.34, "guests'_spacing_along_their_rows_and_between_those_A": [2.5, 11.8], "doubts": ["Some of these results are doubtful; see the notes after them."], "results": {"r²SCAN": {"specific_resistance_fOhm_m2": 0.273, "conductance_per_fOhm_m2": 0.8588, "perfect_crystal's_ballistic_conductance_per_fOhm_m2": 1.12, "percent_of_channels_reflected": 23.5, "program's_estimate_of_the_k_sum's_error_in_the_conductance_percent": 0.5}, "PBEsol": {"specific_resistance_fOhm_m2": 0.261, "conductance_per_fOhm_m2": 0.8681, "perfect_crystal's_ballistic_conductance_per_fOhm_m2": 1.12, "percent_of_channels_reflected": 22.7, "program's_estimate_of_the_k_sum's_error_in_the_conductance_percent": 0.4}, "LAK": {"specific_resistance_fOhm_m2": 0.29, "conductance_per_fOhm_m2": 0.8461, "perfect_crystal's_ballistic_conductance_per_fOhm_m2": 1.12, "percent_of_channels_reflected": 24.5, "program's_estimate_of_the_k_sum's_error_in_the_conductance_percent": 0.5}}, "clean_boundary's_specific_resistance_fOhm_m2": {"r²SCAN": 0.183, "PBEsol": 0.182, "LAK": 0.187}, "added_resistance_fOhm_m2": {"r²SCAN": 0.091, "PBEsol": 0.079, "LAK": 0.103}, "added_as_percent_of_the_clean": {"r²SCAN": 50, "PBEsol": 44, "LAK": 55}, "agreement": "All 3 methods with a value have it raise the resistance, by 44% to 55%.", "in_r²SCAN": {"guest's_neighbours_within_1.25_times_its_shortest_bonds_A": {"Cu": [2.36, 2.37, 2.39, 2.39, 2.4, 2.4, 2.44, 2.44], "Si": [2.53, 2.53]}, "widening_over_the_clean_boundary_A": -0.04, "grains'_slide_from_the_start_A": 0.05, "largest_change_in_a_distance_under_3.5_A_from_the_start_A": 0.13, "guest's_Bader_charge_e": 0.14}, "notes_on_the_results": {"doubts": ["In r²SCAN and PBEsol and LAK this cell or the clean one lacks the second, refined self-consistent run, so their difference is less sure."]}}], "the_boundary": {"about": "In r²SCAN, for the clean boundary in the periodic bicrystal. A bond joins atoms within 3.05 Å. An atom is disturbed if its neighbours lie, as a root mean square, over a tenth of the shortest bond from their places in either grain.", "lattice_constants_A": [3.576, 3.576, 3.576], "energy_J_m2": 0.771, "excess_volume_A3_per_A2": 0.24, "repeat's_area_A2": 30.0, "the_boundary's_plane_is": "a glide plane", "disturbed_atoms_per_nm2": 40.0, "net_bonds_missing_per_nm2": 13.3, "shortest_distances_A": {"bicrystal": {"Cu–Cu": 2.35}, "bulk": {"Cu–Cu": 2.53}}}, "structure_at_3.34_guests_per_nm2": {"guest's_place_among_the_atoms_between_counted_from_0": 31, "repeat_in_the_plane_A": [[2.5284, 0.0, 0.0], [0.0, 11.8591, 0.0]], "lower_crystal": {"fills_the_heights_below_A": -0.263, "vectors_A": [[-2.5284, 0.0, 0.0], [0.0, -11.8591, 0.0], [1.2642, 2.1562, 0.3812]], "atoms_A": [["Cu", 0.001, 8.908, 6.027]]}, "atoms_between_A": [["Cu", 0.002, 9.986, -0.072], ["Cu", 1.266, 0.279, 0.311], ["Cu", 0.002, 2.436, 0.688], ["Cu", 1.266, 4.598, 1.064], ["Cu", 0.002, 6.757, 1.448], ["Cu", 1.266, 8.911, 1.837], ["Cu", 0.002, 11.06, 2.228], ["Cu", 1.267, 1.355, 2.6], ["Cu", 0.003, 3.522, 2.961], ["Cu", 1.267, 5.686, 3.347], ["Cu", 0.003, 7.837, 3.741], ["Cu", 1.267, 9.979, 4.141], ["Cu", 0.003, 0.271, 4.517], ["Cu", 1.267, 2.444, 4.861], ["Cu", 0.003, 4.61, 5.233], ["Cu", 1.267, 6.769, 5.643], ["Cu", 0.002, 8.904, 6.059], ["Cu", 1.267, 11.039, 6.443], ["Cu", 0.003, 1.362, 6.765], ["Cu", 1.267, 3.534, 7.122], ["Cu", 0.003, 5.695, 7.521], ["Cu", 1.266, 7.845, 7.975], ["Cu", 0.002, 9.949, 8.398], ["Cu", 1.267, 0.289, 8.666], ["Cu", 0.003, 2.463, 9.015], ["Cu", 1.266, 4.577, 9.392], ["Cu", 0.002, 6.809, 9.865], ["Cu", 1.267, 8.916, 10.465], ["Cu", 0.002, 11.112, 10.577], ["Cu", 1.267, 1.485, 10.9], ["Cu", 0.003, 3.533, 11.462], ["Si", 1.267, 5.619, 11.519], ["Cu", 1.267, 11.732, 12.599], ["Cu", 0.003, 9.574, 12.644], ["Cu", 1.267, 7.456, 13.007], ["Cu", 0.002, 5.214, 13.504], ["Cu", 1.266, 2.968, 13.694], ["Cu", 0.002, 0.927, 14.372], ["Cu", 1.266, 10.571, 14.699], ["Cu", 0.002, 8.431, 14.973], ["Cu", 1.266, 6.286, 15.382], ["Cu", 0.002, 4.084, 15.699], ["Cu", 1.266, 1.986, 16.191], ["Cu", 0.002, 11.658, 16.594], ["Cu", 1.266, 9.483, 16.929], ["Cu", 0.002, 7.341, 17.285], ["Cu", 1.266, 5.176, 17.639], ["Cu", 0.002, 3.05, 18.066], ["Cu", 1.266, 0.889, 18.469], ["Cu", 0.002, 10.572, 18.84], ["Cu", 1.266, 8.413, 19.206], ["Cu", 0.001, 6.255, 19.563], ["Cu", 1.265, 4.113, 19.967], ["Cu", 0.001, 1.961, 20.36], ["Cu", 1.266, 11.655, 20.739], ["Cu", 0.002, 9.493, 21.115], ["Cu", 1.266, 7.333, 21.483], ["Cu", 0.001, 5.186, 21.869], ["Cu", 1.265, 3.033, 22.261], ["Cu", 0.001, 0.873, 22.639], ["Cu", 1.266, 10.571, 23.02], ["Cu", 0.002, 8.413, 23.397], ["Cu", 1.266, 6.26, 23.78], ["Cu", 0.002, 4.106, 24.164]], "upper_crystal": {"fills_the_heights_above_A": 24.351, "vectors_A": [[2.5284, 0.0, 0.0], [0.0, 11.8591, 0.0], [-1.2642, -2.1562, 0.3812]], "atoms_A": [["Cu", 0.001, 3.026, 18.062]]}}, "run_times": ["r²SCAN relaxation between two leads, in our DFT code (100 atoms): 18 s on one H200.", "r²SCAN relaxation of a bicrystal and its third vector, in our DFT code, 2 runs (248 atoms): 211 to 440 s each on 32 vCPUs (AMD EPYC 9755, Intel Xeon).", "r²SCAN relaxation between two leads, in our DFT code, in which at least one calculation stopped for want of memory: 943 s on 32 vCPUs (AMD EPYC 9755).", "r²SCAN relaxation between two leads, in our DFT code, 2 runs (100 to 400 atoms): 23 to 66 s each on one H100.", "r²SCAN transmission in our DFT code (568 atoms): 1,155 s on one H100.", "PBEsol transmission in our DFT code (568 atoms): 1,082 s on one H100.", "LAK transmission in our DFT code (568 atoms): 3,718 s on one H100.", "r²SCAN transmission in our DFT code, 2 runs (142 atoms): 569 to 3,508 s each on 32 vCPUs (AMD EPYC, Intel Xeon).", "PBEsol transmission in our DFT code, 2 runs (142 atoms): 1,236 to 2,000 s each on 32 vCPUs (AMD EPYC, Intel Xeon).", "LAK transmission in our DFT code, 2 runs (142 atoms): 1,920 to 2,334 s each on 32 vCPUs (AMD EPYC, Intel Xeon).", "r²SCAN relaxation of a bicrystal and its third vector, in our DFT code, 2 runs (62 atoms): 63 to 89 s each on 16 vCPUs (AMD EPYC 9755, Intel Xeon Platinum 8375C)."]}